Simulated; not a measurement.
{"formula": "Mn4Co3Ru", "space_group": "Pmmm", "property": "optical response and colour of a metal", "method": {"name": "r²SCAN", "program": "dft", "known_error": "In our tests on 21 metals, its reflectance near 633 nm missed the measured one by 4 percentage points in the median, but by 19 to 28 in copper, TiN and AuAl₂, and in an earlier test by 38 in VN."}, "notes": ["The spectrum is that of independent particles, without local fields or spin–orbit coupling. The free electrons' damping isn't calculated, but taken as 0.1 eV. The transitions between bands are smeared by 0.1 eV, and their lifetimes, which would smooth peaks and dips, are left out.", "A reflectance is a flat surface's at normal incidence, and the colour is that of its mirror reflection in daylight. They and ε are means over polarisations. The film is free-standing and has that mean ε, and the sunlight is AM1.5G. The sphere is far smaller than the wavelength, and a value for a range is a mean over photon energy. The dip is the lowest clear local minimum from 390 to 750 nm, and its place is only rough.", "These are the figures of the magnetic order that is given, and can change much with that order. The plasma energy and colour can be far off if the moments are false.", "The lowest plasmon is taken as the first energy at which ε₁ rises through zero with an ε₂ under 2, or under 5 if that zero is sharp.", "The remaining notes are on the crystal's structure and ground state.", "r²SCAN puts the magnetic metals Cr, Fe and Co too low in energy beside many of their compounds, so one that has been made can seem unstable, most of all where that element is among its competing phases.", "r²SCAN can give a metal moments that are too large, or that the real one lacks, and can choose the wrong order.", "r²SCAN's large moments on Mn made several metals' volumes over 5% too large in our tests."], "values": {"unscreened_plasma_energy_of_free_electrons_eV": 3.82, "least_unscreened_plasma_energy_over_polarisations_eV": 3.19, "polarisation_of_plasmon_and_onset": "along b", "lowest_plasmon_eV": null, "interband_onset_eV": null, "reflectance_percent": {"450 nm": 56, "550 nm": 50, "633 nm": 45, "650 nm": 45}, "permittivity_at_633_nm": {"ε1": 7.8, "ε2": 16}, "dip_in_reflectance": {"wavelength_nm": 650, "reflectance_percent": 45}, "interband_ε2": {"0.5 eV": 103, "0.75 eV": 59, "1 eV": 35, "1.25 eV": 23, "1.5 eV": 17, "2 eV": 16, "3 eV": 27, "5 eV": 7.4}, "colour_CIELAB": {"L*": 76, "a*": -2, "b*": -7, "C*": 7}, "sunlight_absorbed_by_an_opaque_piece_percent": 41, "daylight_through_a_10_nm_film_percent": 21, "width_of_hyperbolic_range_eV": 0.0, "absorption_of_a_small_sphere_in_water_um2_per_um3": {"400 to 700 nm": 9.3, "700 to 1350 nm": 6.4}, "mean_interband_ε2_from_800_to_2500_nm": 43}, "structure": {"cell": {"a": 2.869, "b": 4.099, "c": 8.173}, "sites": [["Mn", "1a", 0, 0, 0], ["Mn", "1c", 0, 0, 0.5], ["Mn", "2r", 0, 0.5, 0.2412], ["Co", "1f", 0.5, 0.5, 0], ["Co", "2s", 0.5, 0, 0.2484], ["Ru", "1h", 0.5, 0.5, 0.5]], "relaxed_in": "r²SCAN", "starting_structure": "a calculated one from the Alexandria database"}, "ground_state": {"method": "r²SCAN", "program": "dft", "energy_above_hull_meV_per_atom": 88, "magnetic_order": "ferromagnetic"}, "notes_on_the_results": {"notes": ["The free electrons' plasma energy is 3.82 eV (4.1 along a, 4.1 along b and 3.2 along c). The plasmon is given for light polarised along b, where the crystal conducts best. That polarisation's ε₁ first rises through zero at 1.57 eV, but with an ε₂ of 15 that is too damped to count as a plasmon. That polarisation has no plasmon up to 24 eV.", "Up to 8 eV, the mean ε₂ of the transitions between bands has a local peak of 28 at 2.8 eV. For light polarised along b, the ε₂ of the transitions between bands is already over 1 at 0.3 eV, the lowest energy that is looked at, so no onset is given.", "At 633 nm, depending on the polarisation, it reflects 47% along a, 44% along b and 45% along c, a contrast of 3 points.", "Between 0.5 and 5 eV, a small sphere of it in water absorbs with its most prominent peak at 1.64 eV, where its cross-section for each volume is 10 μm² per μm³ and ε is 2.2 + 15i for the polarisation that absorbs most. By 5 eV that cross-section has risen further, to 63. The sphere's plasmon needs ε₁ near −3.5 and a small ε₂.", "From 2.88 eV to 3.09 eV, ε₁ is negative for one polarisation and positive for another, and that is the widest of several such stretches. But to count as hyperbolic it has to be larger in size than ε₂ in both, and no such range is 0.05 eV wide. Within that stretch it comes nearest at 2.97 eV, where ε is 2.1 + 24i along a, −1.7 + 29i along b and −2.5 + 28i along c."]}, "run_times": {"this_property": ["r²SCAN single point with independent-particle optics (8 atoms, 900 k-points, 450-point k-mesh for the optics, 147 bands, k·p interpolation between the k-points, spin-polarised): 58 s on 16 vCPUs (AMD EPYC)."]}}